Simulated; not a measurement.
{"formula": "CaLaIn", "space_group": "P3m1", "property": "optical response and colour of a metal", "method": {"name": "r²SCAN", "program": "dft", "known_error": "In our tests on 21 metals, its reflectance near 633 nm missed the measured one by 4 percentage points in the median, but by 19 to 28 in copper, TiN and AuAl₂, and in an earlier test by 38 in VN."}, "notes": ["The spectrum is that of independent particles, without local fields or spin–orbit coupling. The free electrons' damping isn't calculated, but taken as 0.1 eV. The transitions between bands are smeared by 0.1 eV, and their lifetimes, which would smooth peaks and dips, are left out.", "A reflectance is a flat surface's at normal incidence, and the colour is that of its mirror reflection in daylight. They and ε are means over polarisations. The film is free-standing and has that mean ε, and the sunlight is AM1.5G. The sphere is far smaller than the wavelength, and a value for a range is a mean over photon energy. The dip is the lowest clear local minimum from 390 to 750 nm, and its place is only rough.", "r²SCAN misplaces the f levels of La, so the transitions from or to them are unreliable."], "caution": "Some of these results are doubtful; see the notes after them.", "values": {"unscreened_plasma_energy_of_free_electrons_eV": null, "polarisation_of_plasmon_and_onset": "none, as they are those of the mean ε", "lowest_plasmon_eV": null, "interband_onset_eV": null, "reflectance_percent": {"450 nm": 47, "550 nm": 54, "633 nm": 56, "650 nm": 56}, "permittivity_at_633_nm": {"ε1": -3.5, "ε2": 18}, "dip_in_reflectance": {"wavelength_nm": 400, "reflectance_percent": 43}, "interband_ε2": {"0.5 eV": 53, "0.75 eV": 54, "1 eV": 33, "1.25 eV": 26, "1.5 eV": 26, "2 eV": 17, "3 eV": 8.7, "5 eV": 3.7}, "plasmonic_quality_−ε1/ε2_at_633_nm": 0.2, "colour_CIELAB": {"L*": 78, "a*": -1, "b*": 7, "C*": 7}, "sunlight_absorbed_by_an_opaque_piece_percent": 44, "daylight_through_a_10_nm_film_percent": 30, "width_of_hyperbolic_range_eV": 0.0, "absorption_of_a_small_sphere_in_water_um2_per_um3": {"400 to 700 nm": 23, "700 to 1350 nm": 5.4}, "mean_interband_ε2_from_800_to_2500_nm": 39}, "structure": {"cell": {"a": 5.546, "c": 7.312}, "sites": [["Ca", "1a", 0, 0, 0], ["Ca", "1b", "1/3", "2/3", 0.227], ["La", "1a", 0, 0, 0.4904], ["La", "1c", "2/3", "1/3", 0.7832], ["In", "1b", "1/3", "2/3", 0.7318], ["In", "1c", "2/3", "1/3", 0.259]], "relaxed_in": "r²SCAN", "starting_structure": "a calculated one from the Alexandria database"}, "ground_state": {"method": "r²SCAN", "program": "dft", "energy_above_hull_meV_per_atom": 81, "magnetic_order": "none"}, "notes_on_the_results": {"notes": ["In this method it is a semimetal, whose few free carriers depend on how the Fermi level is smeared. Their plasma energy comes out about 0.8 eV, which is too rough to count as a value, and the plasmon gets none either.", "Up to 8 eV, the mean ε₂ of the transitions between bands has local peaks of 63 at 0.6 eV and 4.8 at 5.6 eV. It is already over 1 at 0.3 eV, the lowest energy that is looked at, so no onset is given.", "The absorption of a small sphere of it in water has no strong, clear peak between 0.5 and 5 eV, but rises to 134 μm² per μm³ by 5 eV. The sphere's plasmon needs ε₁ near −3.5 and a small ε₂.", "From 2.93 eV to 3.21 eV, ε₁ is negative for one polarisation and positive for another, and that is the widest of several such stretches. But to count as hyperbolic it has to be larger in size than ε₂ in both, and no such range is 0.05 eV wide. Within that stretch it comes nearest at 3.12 eV, where ε is −1.8 + 9.1i across c and 0.86 + 8.5i along c.", "The remaining notes are on the crystal's structure and ground state.", "The crystal lies 81 meV per atom above another structure of this formula, one from OQMD in space group P6_3/mmc.", "The ground state's bands, in r²SCAN, touch or overlap only slightly, and that functional can close a real gap."]}, "run_times": {"this_property": ["r²SCAN single point with independent-particle optics (6 atoms, 384 k-points, 122 bands, k·p interpolation between the k-points): 78 s on 4 vCPUs (Intel Xeon)."]}}